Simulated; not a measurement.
{"formula": "Bi4O5Br2", "space_group": "P2_1", "property": "Bader charges", "method": {"name": "r²SCAN, with Bader's analysis of the density", "program": "our DFT code", "known_error": "In our tests on over 100 crystals, our DFT code's and VASP's mean charges of an element differed by 0.01 e in the median, and by about 0.3 e at most, in perchlorates, where our DFT code's match a calculation with all the electrons."}, "notes": ["Sites are numbered by element in the order of the structure's list, and are given only where an element's atoms differ by 0.05 e or more.", "A Bader charge is not an oxidation state: in a salt it's usually smaller, and in an alloy it also counts how the atoms share the space.", "Our own script averages the atoms' charges, and gives any maximum of the density on a bond between two like atoms of a non-metal or metalloid to those atoms.", "The values leave out spin–orbit coupling.", "The remaining notes are on the crystal's structure and ground state.", "With spin–orbit coupling a gap in r²SCAN is usually too narrow, so it needn't be nearer the real one than the gap without."], "caution": "The crystal's structure or ground state is in some doubt; see the notes after the results.", "structure": {"cell": {"a": 10.986, "b": 5.661, "c": 14.647, "beta": 98.23}, "sites": [["Bi", "2a", 0.0659, 0, 0.2185], ["Bi", "2a", 0.0961, 0.0262, 0.9558], ["Bi", "2a", 0.144, 0.9175, 0.6964], ["Bi", "2a", 0.2241, 0.4384, 0.3707], ["Bi", "2a", 0.2341, 0.4694, 0.1156], ["Bi", "2a", 0.288, 0.42, 0.849], ["Bi", "2a", 0.4074, 0.9293, 0.2937], ["Bi", "2a", 0.4226, 0.9269, 0.5428], ["O", "2a", 0.0423, 0.3701, 0.2907], ["O", "2a", 0.0772, 0.7065, 0.0898], ["O", "2a", 0.0805, 0.205, 0.0955], ["O", "2a", 0.1517, 0.1658, 0.804], ["O", "2a", 0.1526, 0.668, 0.8041], ["O", "2a", 0.1946, 0.3809, 0.964], ["O", "2a", 0.2481, 0.6905, 0.2635], ["O", "2a", 0.252, 0.1778, 0.2601], ["O", "2a", 0.4238, 0.686, 0.4204], ["O", "2a", 0.4219, 0.1674, 0.4198], ["Br", "2a", 0.1143, 0.9008, 0.4449], ["Br", "2a", 0.2835, 0.4218, 0.6188], ["Br", "2a", 0.3732, 0.9064, 0.0552], ["Br", "2a", 0.4484, 0.9228, 0.7741]], "relaxed_in": "r²SCAN", "starting_structure": "a measured one from the Crystallography Open Database"}, "values": {"mean_charges_e": {"Bi": 1.9, "O": -1.24, "Br": -0.71}, "charges_of_unlike_sites_e": {"Bi1": 1.97, "Bi2": 1.96, "Bi3": 1.85, "Bi4": 1.91, "Bi5": 1.92, "Bi6": 1.85, "Bi7": 1.88, "Bi8": 1.87}, "mean_basin_volumes_Å3": {"Bi": 20.6, "O": 13.6, "Br": 37.4}}, "ground_state": {"method": "r²SCAN", "program": "our DFT code", "energy_above_hull_meV_per_atom": 0, "magnetic_order": "none"}, "notes_on_the_results": {"notes": ["The remaining notes are on the crystal's structure and ground state.", "The ground state's band edges weren't searched for again with spin–orbit coupling, so its gap with that may be too wide.", "Without spin–orbit coupling, a wide gap in r²SCAN of an oxide of Bi is typically within about 10% of the measured edge of absorption."]}, "run_times": {"this_property": ["Our DFT code, r²SCAN single point with Bader charges (44 atoms, 48 k-points): 63 s on 16 vCPUs (AMD EPYC)."]}}